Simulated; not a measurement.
{"formula": "Cs2MnNp2S6", "space_group": "C2/m", "property": "band gap", "method": {"name": "HSE06, without phonons or spin–orbit coupling", "program": "dft", "known_error": "We have no test on such magnets, and in our tests on four magnetic dioxides of actinides HSE06 missed the measured gap by 0.3 eV on average."}, "notes": ["Whether the gap is direct is judged in the zone of the magnetic cell, which is twice as large as the crystal's primitive cell and folds its bands.", "Spin–orbit coupling, which is left out, splits a partly filled f shell, and may change this gap markedly.", "The remaining notes are on the crystal's structure and ground state.", "A partly filled 5f shell has several states in r²SCAN, and a calculation can end in one that is up to 0.1 eV per atom above the lowest, with another gap and another ranking of the magnetic orders.", "The ground state's moments on neptunium are the spins alone, without the orbital moments that spin–orbit coupling brings. The real moments on neptunium, and their order, may be quite different, or they may vanish.", "r²SCAN puts the filled 5f levels of neptunium too high and the empty ones too low, so the real gap may be much wider than r²SCAN's.", "r²SCAN+rVV10 can choose the wrong magnetic order, or give one to a crystal that really has none."], "structure": {"cell": {"a": 6.829, "b": 11.789, "c": 8.464, "beta": 105.22}, "sites": [["Cs", "4g", 0, 0.1648, 0], ["Mn", "2c", 0, 0, 0.5], ["Np", "4h", 0, 0.3335, 0.5], ["S", "4i", 0.2698, 0, 0.325], ["S", "8j", 0.2231, 0.165, 0.6765]], "relaxed_in": "r²SCAN+rVV10", "starting_structure": "a calculated one from the Alexandria database"}, "values": {"band_gap_eV": 2.19, "gap_type": "indirect, but nearly direct", "least_direct_gap_eV": 2.21, "band_gap_with_spin_orbit_eV": null}, "ground_state": {"method": "r²SCAN+rVV10", "program": "dft", "energy_above_hull_meV_per_atom": 21, "band_gap_eV": 1.01, "band_gap_with_spin_orbit_eV": 0.91, "magnetic_order": "antiferromagnetic"}, "notes_on_the_results": {"notes": ["HSE06 with spin–orbit coupling isn't set up here for magnets. The change that the coupling makes in r²SCAN+rVV10 would leave a gap of 2.09 eV, but what it does to this partly filled shell there needn't hold in HSE06."]}, "run_times": {"this_property": ["HSE06 single point with band energies, 2 runs (22 atoms, 12 k-points, bands at 7 k-points, spin-polarised): 11 to 18 min each on 32 vCPUs (Intel Xeon).", "PBEsol+U single point, 2 runs (22 atoms, 6 k-points, spin-polarised): 40 s to 1.7 min each on 4 vCPUs (Intel Xeon).", "PBEsol+U single point (22 atoms, 6 k-points, spin-polarised): 1.8 min on 16 vCPUs (Intel Xeon).", "PBEsol+U search for the lowest filling of the orbitals (22 atoms, 6 k-points, spin-polarised, light settings): 5.0 min on 4 vCPUs (Intel Xeon).", "Together these used 16 vCPU-hours."]}}